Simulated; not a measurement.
{"fragment": "O3", "formula": "O3", "covered_by": "acac*, 2 in the cell, or 1.3 a nm²", "abbreviations": {"acac": "acetylacetonate, C5H7O2"}, "face": "Rh(111)", "about": "Part of a network of reactions for the thermal atomic layer deposition of Rh on itself. The slab was cut from the crystal at rev-vdW-DF2's lattice (a = 3.811 Å), and is 6.6 Å thick, with its lowest 50% of atoms held. In rev-vdW-DF2's tests of this slab with Cl, CO and an adatom, a finer k-mesh than the energies' moved an energy of adsorption by up to 0.01 eV (0.6%), a wider cell (where the site was the same) by 0.04 eV (2.1%), and more held layers by 0.06 eV (3.0%), where the percentages are of those energies' mean size. The clean slab has no moment in rev-vdW-DF2, but r²SCAN+rVV10 has a magnetic state that is 3 meV an atom lower, which isn't used.", "method": "Plane-wave PAW DFT in our DFT code. rev-vdW-DF2 made the structures and vibrations, from starts that learned potentials proposed, and r²SCAN+rVV10, optB88-vdW and RPBE are single points on those structures. optB88-vdW is close kin to rev-vdW-DF2, so their agreement shows little. RPBE has no dispersion, so it binds large fragments too weakly, to the slab and to each other. A star marks what is adsorbed. Energies are electronic, with no zero-point energy unless they say so. PET-MAD ran with D3 dispersion. The slab is Rh100, with its lowest 50 atoms held, in a cell of 1.57 nm² by 25 Å, with a dipole correction. Its k-mesh is 2×2 shifted for structures and 3×3 for energies, which are extrapolated from a Gaussian smearing of 0.2 eV. Each energy had a search for lower electronic states. rev-vdW-DF2's also tested for a magnet, and the other methods have spin only where it found one. In a bond or a structure the slab's atoms are marked (s) and the layer's (l), and z is from the slab's highest atom under the layer alone. Atoms count as bonded within 1.22 times the sum of their covalent radii plus 0.1 Å, and hollows of different stacking aren't told apart. Wavenumbers are with the slab held still, so by the reduced mass the stretch of a bond to one of its atoms is too low, by up to about half where that atom is much the lighter. The layer is held still too, so the stretch of a heavy atom's bond to one of its light atoms can be several times too low. The layer's copies are spectators, and whatever the equation names is added to them. Every structure has that same count, which stay whole on the slab but are arranged anew, and its energy is taken against the layer alone, as its own search arranged it, which needn't be the lowest way. What is added can squeeze the spectators into the rest of a small cell, which can cost more than on a wide face at this coverage. Only a metal atom that is added, bare or in a complex, may bond to spectators, and not if one of its ligands is their like. Any other bond to one counts as another species, and so as another step. Whether such a layer would form, or last at a process's temperature, isn't tested here.", "the_layer_alone_in_rev-vdW-DF2": {"copies_by_their_bonds": {"C to 1 Rh (×3); O to 1 Rh; O to 2 Rh": 2}}, "known_errors": ["Against 9 binding energies of H, O and small molecules on Ru, Rh and Ir, derived from measurements, the mean absolute error was 0.33 eV (29% of the mean size) in rev-vdW-DF2, 0.49 (43%) in r²SCAN+rVV10, 0.33 (29%) in optB88-vdW and 0.29 (25%) in RPBE. In rev-vdW-DF2, all of them were too strong. RPBE's error is mostly that of NH₃ and two alkanes, which it binds too weakly or not at all. In rev-vdW-DF2, 7 differences between them of over 0.2 eV (0.61 on average) were 25% off, and 100% had the right sign. So rev-vdW-DF2 missed our pass mark (0.2 eV and 25%, with differences under 50% off and 85% right in sign). Trends between faces are barely tested. No measured case had a halogen, a precursor or a large ligand, or was on Mo or a compound.", "That check is of clean faces. Among spectators only two values were checked, water's binding among O on Ru and CO's barrier to burning among O on Rh (with 0.44 of a layer, against the measured 0.5), and the mean absolute error was 0.18 eV (20% of the mean size) in rev-vdW-DF2, 0.33 (37%) in r²SCAN+rVV10, 0.18 (21%) in optB88-vdW and 0.27 (30%) in RPBE. These are too few for a pass.", "A lower arrangement may exist. A fragment that is no step's reactant has seldom had such a start.", "Of 161 random states and tops on covered faces, a search twice as long from another seed found one lower by over 0.1 eV for 29 (18%), by 1.12 eV at most, and only a higher one for 25. It found one for 1 of the 2 that had none.", "In 14 random cases with no spin in the narrower cells, VASP's r²SCAN+rVV10 gave the saddles' heights over their two ends within 0.008 eV of this program's on average (1.0% of their mean size), and 0.04 eV at worst."], "search": "The learned potential PET-MAD relaxed 56 starts, and then 48 changes to the lowest. The starts brought the free molecule down onto the layer or into a hole in it, or took its poses from the clean face, so a lower form may lie behind a barrier. Some were set aside, as it broke up (31 starts). Another learned potential relaxed the lowest again. DFT relaxed 5 of the proposed structures.", "reaction": "O3(g) → O3*", "its_energy_eV": {"covered": {"rev-vdW-DF2": -0.52, "r²SCAN+rVV10": -0.52, "optB88-vdW": -0.62, "RPBE": -0.24, "range": "0.38 eV, 80% of their mean size (0.10 eV without RPBE)", "signs": "agree"}}, "entrance": "PET-MAD pressed the molecule through the layer onto the slab and lifted it off in several ways, and DFT relaxed only the highest point of the lowest one or two, with the height of its centre held and springs that keep its bonds from stretching far, which can raise it. A point whose layer then moved by over 0.8 Å is passed over, so the easiest way in may be lower. It lay 5.7 Å from the slab, and at -0.37 eV against the free molecule in rev-vdW-DF2. So no clear barrier over the gas was seen, but the potential may hide one further in. The layer moved by up to 0.3 Å in that relaxation, so a point further in may lie higher.", "in_rev-vdW-DF2": {"bonded": "it lies clear of the slab", "bonds_to_the_slab_Å": "none, and the nearest contact is 4.94 Å", "own_bonds_Å": {"O1–O2": 1.3, "O2–O3": 1.3}, "bader_charge_e": -0.35, "bader_charges_e": {"O1": -0.26, "O2": 0.15, "O3": -0.24}, "work_function_eV": {"the_layer_alone": 4.63, "with_it": 5.38}, "moment_of_the_cell_μB": 0.35, "wavenumbers_cm-1": "27 37 53 60 87 105 664 960 1065", "to_the_nearest_spectators_Å": ["O1–H(l) 2.35", "O3–H(l) 2.39"], "structure_Å": "O1 0.00 0.00 4.62; O2 -1.12 0.12 5.27; O3 -1.76 1.24 5.13; H(l) -0.28 -0.39 2.32; H(l) -3.82 1.57 3.95"}, "notes": ["On the clean face it relaxed to O2* + O*.", "Some of the clean face's values are from a cell of another width."], "doubts": ["Some of these results are doubtful; see the notes after them."], "notes_on_the_results": {"doubts": ["O3* has a moment, but r²SCAN+rVV10 would make the whole slab a magnet. So that method ran without spin, and its energy includes rev-vdW-DF2's change with spin, of -0.02 eV.", "In rev-vdW-DF2 4 of 5 starts of O3* didn't stay as they were. The lowest of those became O2* + O*, 4.52 eV below the given state, which may be short-lived.", "On PET-MAD 31 of 56 starts of O3* broke up, so it may split where it reaches the slab, as most of those starts put it in a ready hole in the layer. Its state is only the lowest that stayed whole."]}, "run_times": ["a search for a fragment's layers with the learned potential PET-MAD (226 atoms): 5,466 s on 16 vCPUs (AMD EPYC).", "anneals by molecular dynamics, and relaxations with a learned potential, and not DFT (128 atoms): 128 s on one shared H100.", "relaxations with a learned potential, and not DFT, 2 runs (128 to 131 atoms): 2 to 3 s each on one shared H100.", "rev-vdW-DF2 relaxation of a slab in our DFT code, 9 runs (128 to 131 atoms): 183 to 1,426 s each on 16 vCPUs (AMD EPYC, Intel Xeon).", "rev-vdW-DF2 single point on a slab in our DFT code, with a search for lower electronic states, 8 runs (128 to 131 atoms): 55 to 1,716 s each on 16 vCPUs (AMD EPYC).", "a search for a fragment's poses with the learned potential PET-MAD (103 atoms): 1,157 s on 16 vCPUs (AMD EPYC).", "a search for a fragment's poses among spectators with the learned potential PET-MAD (131 atoms): 1,170 s on 16 vCPUs (Intel Xeon).", "r²SCAN+rVV10 single point on a slab in our DFT code, with a search for lower electronic states, 4 runs (128 to 131 atoms): 429 to 586 s each on 16 vCPUs (AMD EPYC).", "optB88-vdW single point on a slab in our DFT code, with a search for lower electronic states, 3 runs (128 to 131 atoms): 114 to 143 s each on 16 vCPUs (AMD EPYC).", "RPBE single point on a slab in our DFT code, with a search for lower electronic states, 3 runs (128 to 131 atoms): 96 to 336 s each on 16 vCPUs (AMD EPYC, Intel Xeon).", "rev-vdW-DF2 relaxation with a molecule's height held in our DFT code, with the learned potential PET-MAD choosing the steps, 2 runs (131 atoms): 549 to 697 s each on 16 vCPUs (AMD EPYC, Intel Xeon).", "rev-vdW-DF2 force constants of an adsorbate by finite differences in our DFT code (131 atoms): 652 s on 16 vCPUs (AMD EPYC).", "optB88-vdW single point on a slab in our DFT code, with a search for lower electronic states (131 atoms): 367 s on 32 vCPUs (AMD EPYC).", "RPBE single point on a slab in our DFT code, with a search for lower electronic states (131 atoms): 1,069 s on 32 vCPUs (AMD EPYC)."]}